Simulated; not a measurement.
{"formula": "La2YPd4Sn3", "space_group": "P-4m2", "property": "optical response and colour of a metal", "method": {"name": "r²SCAN", "program": "dft", "known_error": "In our tests on 21 metals, its reflectance near 633 nm missed the measured one by 4 percentage points in the median, but by 19 to 28 in copper, TiN and AuAl₂, and in an earlier test by 38 in VN."}, "notes": ["The spectrum is that of independent particles, without local fields or spin–orbit coupling. The free electrons' damping isn't calculated, but taken as 0.1 eV. The transitions between bands are smeared by 0.1 eV, and their lifetimes, which would smooth peaks and dips, are left out.", "A reflectance is a flat surface's at normal incidence, and the colour is that of its mirror reflection in daylight. They and ε are means over polarisations. The film is free-standing and has that mean ε, and the sunlight is AM1.5G. The sphere is far smaller than the wavelength, and a value for a range is a mean over photon energy.", "r²SCAN misplaces the f levels of La, so the transitions from or to them are unreliable.", "The lowest plasmon is taken as the first energy at which ε₁ rises through zero with an ε₂ under 2, or under 5 if that zero is sharp. The strongest peak of energy loss can lie far higher. Over 8 eV ε₁ often grazes zero, so the plasmon can be many eV wide, and another zero could have counted. Its energy hasn't been tested against measurement."], "values": {"unscreened_plasma_energy_of_free_electrons_eV": 3.09, "least_unscreened_plasma_energy_over_polarisations_eV": 2.03, "polarisation_of_plasmon_and_onset": "across c", "lowest_plasmon_eV": 12.42, "interband_onset_eV": null, "reflectance_percent": {"450 nm": 38, "550 nm": 45, "633 nm": 50, "650 nm": 52}, "permittivity_at_633_nm": {"ε1": -2.0, "ε2": 12}, "interband_ε2": {"0.5 eV": 50, "0.75 eV": 47, "1 eV": 28, "1.25 eV": 22, "1.5 eV": 22, "2 eV": 12, "3 eV": 9.6, "5 eV": 7.2}, "plasmonic_quality_−ε1/ε2_at_633_nm": 0.16, "colour_CIELAB": {"L*": 73, "a*": 1, "b*": 8, "C*": 8}, "sunlight_absorbed_by_an_opaque_piece_percent": 47, "daylight_through_a_10_nm_film_percent": 37, "width_of_hyperbolic_range_eV": 0.0, "absorption_of_a_small_sphere_in_water_um2_per_um3": {"400 to 700 nm": 20, "700 to 1350 nm": 7.1}, "mean_interband_ε2_from_800_to_2500_nm": 33}, "structure": {"cell": {"a": 4.617, "c": 11.074}, "sites": [["La", "2g", 0, 0.5, 0.277], ["Y", "1a", 0, 0, 0], ["Pd", "1c", 0.5, 0.5, 0.5], ["Pd", "1d", 0, 0, 0.5], ["Pd", "2g", 0, 0.5, 0.8576], ["Sn", "1b", 0.5, 0.5, 0], ["Sn", "2g", 0, 0.5, 0.6228]], "relaxed_in": "r²SCAN", "starting_structure": "a calculated one from the Alexandria database"}, "ground_state": {"method": "r²SCAN", "program": "dft", "energy_above_hull_meV_per_atom": 65, "magnetic_order": "none"}, "notes_on_the_results": {"notes": ["The free electrons' plasma energy is 3.09 eV (3.5 across c and 2.0 along c). The plasmon is given for light polarised across c, where the crystal conducts best. That polarisation's ε₁ first rises through zero at 1.57 eV, but with an ε₂ of 14 that is too damped to count as a plasmon. The lowest zero that is sharp, or has little loss, is the plasmon at 12.42 eV.", "For light polarised across c, the ε₂ of the transitions between bands is already over 1 at 0.3 eV, the lowest energy that is looked at, so no onset is given. A clear window, in which it stays under 1 just above the plasmon, is looked for only where the plasmon lies under 5 eV.", "At 633 nm, by axis, ε is 0.23 + 13i across c and −6.5 + 11i along c. Depending on the polarisation, it reflects 46% across c and 59% along c, a contrast of 13 points.", "The absorption of a small sphere of it in water has no strong, clear peak between 0.5 and 5 eV, but rises to 71 μm² per μm³ by 5 eV. The sphere's plasmon needs ε₁ near −3.5 and a small ε₂.", "From 3.14 eV to 4.59 eV, ε₁ is negative for one polarisation and positive for another, and that is the widest of several such stretches. But to count as hyperbolic it has to be larger in size than ε₂ in both, and no such range is 0.05 eV wide. Within that stretch it comes nearest at 3.32 eV, where ε is 3.1 + 9.2i across c and −1.9 + 10i along c."]}, "run_times": {"this_property": ["r²SCAN single point with independent-particle optics (10 atoms, 256 k-points, 128-point k-mesh for the optics, 192 bands, k·p interpolation between the k-points): 2.6 min on 4 vCPUs (AMD EPYC)."]}}